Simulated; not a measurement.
{"fragment": "SiO", "formula": "SiO", "face": "γ-TiAl(110)", "about": "Part of a survey of atoms and small clusters of C, B, Si and P, some with N or O, which a precursor or co-reactant might leave in the thermal atomic layer deposition of TiAl on itself. The slab was cut from the crystal at rev-vdW-DF2's lattice (a = 2.808, c = 4.064 Å), and is 8.4 Å thick, with its lowest 57% of atoms held and Al outermost. Its indices are those of the usual four-atom cell, whose a is √2 times that one. In rev-vdW-DF2 it had the lowest surface energy, by only 1 to 3%, of 8 endings of 5 low-index faces that aren't polar, each in its smallest cell, at chemical potentials midway between those of the film's equilibria with its two neighbouring solids. In rev-vdW-DF2's tests of this slab with Cl, CO and an adatom, a finer k-mesh than the energies' moved an energy of adsorption by up to 0.02 eV (1.3%), a wider cell (where the site was the same) by 0.02 eV (1.4%), and more held layers by 0.09 eV (6.0%), where the percentages are of those energies' mean size. The film is taken to be this form of the crystal, though it may grow in another, or be amorphous. The clean slab has no moment in rev-vdW-DF2, but r²SCAN+rVV10 has a magnetic state that is 5 meV an atom lower, which isn't used.", "method": "Plane-wave PAW DFT. rev-vdW-DF2 made the structures and vibrations, from starts that learned potentials proposed, and r²SCAN+rVV10, optB88-vdW and RPBE are single points on those structures. optB88-vdW is close kin to rev-vdW-DF2, so their agreement shows little, and RPBE has no dispersion, so it binds large fragments too weakly. A star marks what is adsorbed. Each fragment is alone in its cell on a clean face, where a film that grows is crowded and rough. Energies are electronic, with no zero-point energy unless they say so. The slab is Al48Ti36, with its lowest 48 atoms held, in a cell of 1.37 nm² by 22.5 Å, with a dipole correction. Its k-mesh is 2×2 shifted for structures and 3×3 for energies, which are extrapolated from a Gaussian smearing of 0.2 eV. Each energy had a search for lower electronic states. rev-vdW-DF2's also tested for a magnet, and the other methods have spin only where it found one. Free molecules and solids were relaxed in rev-vdW-DF2 too, in cells and meshes of their own, and each method has one cutoff for them and the slab. Atoms count as bonded within 1.22 times the sum of their covalent radii plus 0.1 Å, and hollows of different stacking aren't told apart. Wavenumbers are with the slab held still, so by the reduced mass the stretch of a bond to one of its atoms is too low, by up to about half where that atom is much the lighter.", "search": "The learned potential PET-MAD relaxed 40 starts, which were made by docking it at random sites. It then tried 16 changes to the lowest. Another learned potential relaxed 48 more starts. DFT relaxed 5 of the proposed structures.", "known_errors": ["Against 9 binding energies of H, O and small molecules on Ru, Rh and Ir, derived from measurements, the mean absolute error was 0.33 eV (29% of the mean size) in rev-vdW-DF2, 0.49 (43%) in r²SCAN+rVV10, 0.33 (29%) in optB88-vdW and 0.29 (25%) in RPBE. In rev-vdW-DF2, all of them were too strong. RPBE's error is mostly that of NH₃ and two alkanes, which it binds too weakly or not at all. In rev-vdW-DF2, 7 differences between them of over 0.2 eV (0.61 on average) were 25% off, and 100% had the right sign. So rev-vdW-DF2 missed our pass mark (0.2 eV and 25%, with differences under 50% off and 85% right in sign). Trends between faces are barely tested. No measured case had a halogen, a precursor or a large ligand, or was on Mo or a compound.", "No measured case had B, Si, P, a bare cluster or a C–C scission, and the error in an energy of formation grows with each atom.", "A random 75 early fragments were searched again, about three times as hard and from another seed. In rev-vdW-DF2 that found a state over 0.1 eV lower (3% of a mean formation energy) in 6 of them, by at most 0.8 eV. The larger ones among them had had about 50 to 65 starts on PET-MAD, where later ones have 112."], "first_starts_that_became_something_else_on_PET-MAD": {"O* + Si*": 2}, "adsorption_energy_eV": {"reaction": "SiO(g) → SiO*", "rev-vdW-DF2": -3.02, "r²SCAN+rVV10": -3.29, "optB88-vdW": -3.0, "RPBE": -2.28, "range": "1.01 eV, 35% of their mean size (0.29 eV without RPBE)", "signs": "agree"}, "formation_energy_eV": {"reaction": "H2O(g) + SiH4(g) → SiO* + 3 H2(g)", "rev-vdW-DF2": -1.71, "r²SCAN+rVV10": -1.54, "optB88-vdW": -1.77, "RPBE": -0.92, "range": "0.85 eV, 57% of their mean size (0.23 eV without RPBE)", "signs": "agree"}, "desorption": {"about": "Whole, by detailed balance with an ideal gas, assuming that every collision sticks with no barrier, on 15 sites a nm². It may react sooner. The adsorbate's atoms vibrate harmonically on a rigid slab, with imaginary modes and those under 50 cm⁻¹ raised to that, which understates the entropy of what is loosely bound.", "°C": [200, 300, 400], "rev-vdW-DF2_zero_point_change_on_adsorbing_eV": 0.03, "free_energy_of_adsorption_at_10_Pa_eV": {"rev-vdW-DF2": [-1.8, -1.55, -1.3], "r²SCAN+rVV10": [-2.07, -1.82, -1.57], "optB88-vdW": [-1.78, -1.53, -1.28], "RPBE": [-1.05, -0.8, -0.56]}, "log10_rate_constant_per_s": {"rev-vdW-DF2": [-15.1, -9.6, -5.7], "r²SCAN+rVV10": [-17.9, -11.9, -7.8], "optB88-vdW": [-14.9, -9.4, -5.6], "RPBE": [-7.1, -3.0, -0.2], "range": [10.8, 8.9, 7.6], "range_without_RPBE": [3.0, 2.5, 2.2]}}, "in_rev-vdW-DF2": {"bonded": "O to 1 Al and 2 Ti; Si to 2 Al and 1 Ti", "bonds_to_the_slab_Å": {"O1–Al(s)": [1.88], "O1–Ti(s)": [2.11, 2.19], "Si2–Al(s)": [2.53, 2.56], "Si2–Ti(s)": [2.64]}, "own_bonds_Å": {"O1–Si2": 1.9}, "bader_charge_e": -2.15, "bader_charges_e": {"O1": -1.62, "Si2": -0.53}, "work_function_eV": {"clean": 4.29, "with_it": 4.36}, "d_band_centre_of_the_bonded_atoms_when_clean_eV": 1.13, "largest_move_of_a_slab_atom_Å": 0.34, "wavenumbers_cm-1": "140 233 257 319 355 413", "poses_and_their_eV_above_it_on_the_structures_mesh": [["O to 1 Al and 2 Ti; Si to 2 Al and 1 Ti", 0.0], ["O to 2 Al and 1 Ti; Si to 2 Al and 2 Ti", 0.23], ["O to 2 Al and 1 Ti; Si to 2 Al and 1 Ti", 0.27]], "structure_Å": "O1 0.00 0.00 0.26; Si2 -0.35 1.67 1.10; Ti(s) -0.41 -1.58 -1.19; Ti(s) -0.42 1.11 -1.48; Al(s) 1.86 -0.26 0.12; Al(s) -2.56 2.44 0.07; Al(s) 1.81 2.57 0.12"}, "doubts": ["Some of these results are doubtful; see the notes after them."], "notes_on_the_results": {"doubts": ["In DFT 1 of its 5 starts didn't stay whole, and the lowest of those became O* + Si*, so this minimum may be a high and short-lived one, whose energy is no guide to how strongly the face binds it."]}, "run_times": ["a search for a fragment's poses with the learned potential PET-MAD (86 atoms): 177 s on 16 vCPUs (AMD EPYC).", "relaxations with a learned potential, and not DFT (86 atoms): 8 s on one shared H100.", "rev-vdW-DF2 relaxation of a slab, 6 runs (84 to 86 atoms): 24 to 182 s each on 16 vCPUs (AMD EPYC, Intel Xeon).", "rev-vdW-DF2 single point on a slab, with a search for lower electronic states, 3 runs (84 to 86 atoms): 16 to 311 s each on 16 vCPUs (AMD EPYC, Intel Xeon).", "r²SCAN+rVV10 single point on a slab, with a search for lower electronic states, 2 runs (84 to 86 atoms): 80 to 368 s each on 16 vCPUs (AMD EPYC, Intel Xeon).", "optB88-vdW single point on a slab, with a search for lower electronic states, 2 runs (84 to 86 atoms): 31 to 35 s each on 16 vCPUs (AMD EPYC).", "RPBE single point on a slab, with a search for lower electronic states, 2 runs (84 to 86 atoms): 23 to 31 s each on 16 vCPUs (AMD EPYC).", "rev-vdW-DF2 force constants of an adsorbate by finite differences in the DFT code (86 atoms): 147 s on 16 vCPUs (AMD EPYC)."]}